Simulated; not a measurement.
{"formula": "ZnGa2Se4", "space_group": "I-4", "property": "point defect", "of": {"defect": "Ga on Zn's site"}, "method": {"name": "DD-RSH-CAM supercell at one k-point, with the atoms held where r²SCAN left them after a search in PBEsol, and corrected for its size", "program": "VASP 6.6.1, with our DFT code for the band gap and the permittivities, and pydefect 0.10.1 for the correction", "known_error": "This sort of defect wasn't checked systematically, but donors' levels deeper than 0.1 eV were 0.4 eV from measured ones on average, and anion vacancies' 0.2 eV."}, "notes": ["Charges from +1 to −1 were calculated, in a supercell of 56 atoms whose images lie 11.1 Å apart. There, at one mean-value k-point, away from Γ, VASP relaxed eleven defect structures with PBEsol, and then, with r²SCAN, the best at each charge that the defect held. A relaxation stops, often at its first step in the second functional, once it is predicted to gain under 4 meV more in the first or 8 meV in the second, and that gain is counted. One that runs out of steps may have up to 50 meV left. The size correction (after Kumagai and Oba) uses a static permittivity of 9.6 to 10.1 by axis.", "Only the nearest neighbours are listed, so longer bonds may be left out.", "The remaining notes are on the crystal's structure and ground state.", "The gap in r²SCAN is typically 20 to 30% too narrow, by our tests."], "values": {"host_band_gap_eV": 2.99, "stable_charges": [1, -1], "further_charges_may_be_stable": true, "transition_levels": [{"charges": "+1/-1", "above_valence_band_eV": 2.84, "below_conduction_band_eV": 0.15}]}, "structure": {"cell": {"a": 5.569, "c": 10.929}, "sites": [["Zn", "2a", 0, 0, 0], ["Ga", "2b", 0, 0, 0.5], ["Ga", "2c", 0, 0.5, 0.25], ["Se", "8g", 0.2362, 0.257, 0.6322]], "relaxed_in": "r²SCAN", "starting_structure": "a calculated one from the Materials Project"}, "ground_state": {"method": "r²SCAN", "program": "our DFT code", "energy_above_hull_meV_per_atom": 0, "magnetic_order": "none"}, "notes_on_the_results": {"notes": ["VASP then ran DD-RSH-CAM on three of the defect's structures and on the perfect cell, with the atoms held. Those are the states that were stable in r²SCAN or might become so, and the hybrid hasn't tested any other charge. The valence-band top is the perfect cell's highest level, moved by r²SCAN's step from its k-point to the true top, and the gap of 3.0 eV is DD-RSH-CAM's by our DFT code. DD-RSH-CAM's share of exact exchange falls from 100% at short range to 15% at long range, which is the inverse of the crystal's electronic permittivity, and is half way between at 0.4 Å.", "As the Fermi level rises through the gap, the defect's charge goes from +1 to −1. (+1/−1) lies 2.84 eV above the valence-band top and 0.15 eV below the conduction-band bottom. It takes more than one electron at once, but there the charge 0 lies 0.05 eV higher, so near that a negative U isn't shown.", "Counting from the valence-band top, the study from r²SCAN's energies, in HSE06's gap of 2.5 eV, has (+1/0) at 2.40 eV; (0/−1) at 2.43 eV. That puts (+1/0) 0.12 eV and (0/−1) 0.09 eV below HSE06's conduction-band bottom.", "At a charge of +1, it has 4 Se at 2.46 Å, where Zn had 4 Se at 2.47 Å. At a charge of −1, it has 4 Se at 2.69 to 2.81 Å, where Zn had 4 Se at 2.47 Å, and lies 0.6 Å off the site."]}, "run_times": {"this_property": ["Our DFT code, r²SCAN DFPT permittivity and Born charges with their ground state (7 atoms, 5×5×5 k-mesh, further k-points of its own for the field's response): 19 s on 16 vCPUs (AMD EPYC).", "Our DFT code, RPA@r²SCAN dielectric matrix at one q-point with its ground state (7 atoms, 4 k-points, 707 empty bands, 150 eV screening cutoff): 15 s on 16 vCPUs (AMD EPYC).", "Our DFT code, DD-RSH-CAM single point (7 atoms, 4×4×4 k-mesh): 31 s on 16 vCPUs (AMD EPYC).", "Our DFT code, DD-RSH-CAM's screened stand-in single point with band energies (7 atoms, 4×4×4 k-mesh, bands at 2 k-points): 49 s on 16 vCPUs (AMD EPYC).", "Our DFT code, r²SCAN single point (7 atoms, 4×4×4 k-mesh): 7 s on 4 vCPUs (AMD EPYC).", "Our DFT code, HSE06 single point with band energies (7 atoms, 4×4×4 k-mesh, bands at 2 k-points): 37 s on 16 vCPUs (AMD EPYC).", "Our DFT code, r²SCAN single point with band energies (7 atoms, 128 k-points, bands at 4 k-points): 13 s on 4 vCPUs (AMD EPYC).", "Our DFT code, r²SCAN DFPT Γ-point phonons, permittivity and Born charges with their ground state (7 atoms, 5×5×5 k-mesh, further k-points of its own for the field's response): 41 s on 16 vCPUs (AMD EPYC).", "pydefect, finite-size charge corrections, 12 runs: 2 to 3 s each on 4 vCPUs (AMD EPYC), summing to 28 s.", "Its runs, timed or not, include those on the perfect crystal, and the semilocal search for the defect's structures."]}}